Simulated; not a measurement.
{"formula": "CaFeO2", "space_group": "P-42_1m", "property": "band gap and magnetic moments under pressure", "method": {"name": "r²SCAN+U (U = 2.5 eV on Fe), from cells of slightly less and more volume with the shape and atoms relaxed, at 0 K", "program": "dft", "known_error": "In our tests of r²SCAN on nine mostly stiff crystals without moments, the gap's dE/d ln V was on average 1.0 eV from the measured one and its dE/dP 7 meV per GPa, though a soft crystal's error per GPa can be many times that, and those tests say nothing of a magnet's slopes."}, "notes": ["The remaining notes are on the crystal's structure and ground state.", "In our tests on oxides, the gap in r²SCAN with a U missed measured ones by 0.5 eV on average, and was about as often too wide as too narrow.", "r²SCAN+U can choose the wrong magnetic order, or give one to a crystal that really has none."], "caution": "Some of these results are doubtful; see the notes after them.", "values": {"gap_slope_with_pressure_meV_per_GPa": null, "gap_slope_with_log_volume_eV": null, "least_direct_gap_slope_with_log_volume_eV": null, "log_moment_slope_with_log_volume": 0.09, "hydrostatic_bulk_modulus_GPa": 97.9}, "structure": {"cell": {"a": 5.507, "c": 3.379}, "sites": [["Ca", "2c", 0, 0.5, 0.4164], ["Fe", "2a", 0, 0, 0], ["O", "4e", 0.222, 0.722, 0.8883]], "relaxed_in": "r²SCAN+U (U = 2.5 eV on Fe)", "starting_structure": "a calculated one from the Materials Project"}, "ground_state": {"method": "r²SCAN+U", "program": "dft", "energy_above_hull_meV_per_atom": 35, "band_gap_eV": 2.28, "magnetic_order": "antiferromagnetic"}, "notes_on_the_results": {"notes": ["With 2% less and more volume (steps of 0.02 in ln V), and the shape and atoms relaxed, in the same magnetic order, the pressure changes by +1.98 and −1.94 GPa, which is a bulk modulus of 97.9 GPa. Each 1% of volume changes a by 0.12% and c by 0.77%.", "The r²SCAN+U gap changes by −72 meV when squeezed and by +60 meV when stretched. Those make no single slope. The squeezed side alone gives a dE/d ln V of 3.60 eV and the stretched side 3.00, and neither counts as a result.", "The least direct gap changes by −88 meV when squeezed and by +74 meV when stretched. Those make no single slope. The squeezed side alone gives a dE/d ln V of 4.39 eV and the stretched side 3.69, and neither counts as a result.", "The integral of the spin density's size, which is 0.95 μB per atom, changes by −0.18% when squeezed and by +0.17% when stretched, so d ln m/d ln V is 0.09.", "The remaining notes are on the crystal's structure and ground state.", "The lowest calculated mixture of competing phases rests on the fitted energy of Fe, with which that metal's compounds are usually off by 0.1 eV for each of its atoms, and seldom by over 0.3. Alloys and other metal-rich compounds of Fe are left out in r²SCAN+U, and one of them might lower the mixture."]}, "run_times": {"this_property": ["r²SCAN+U relaxation in a fixed cell, 5 runs (16 atoms, 192 k-points, spin-polarised): from 17 s (2 steps) to 24 s (3 steps) on 16 vCPUs, summing to 1.7 min.", "r²SCAN+U single point with band energies, 3 runs (16 atoms, 192 k-points, bands at 30 k-points, spin-polarised): 16 to 24 s each on 16 vCPUs (AMD EPYC), summing to 57 s.", "Together these used 42 vCPU-minutes."]}}